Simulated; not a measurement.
{"formula": "TiMo(PO4)3", "space_group": "R3c", "property": "phonon spectrum", "method": {"name": "harmonic phonons by finite displacements in r²SCAN+U", "program": "Our DFT code for the forces and phonopy 4.13 for the interpolation, with our own scripts for the force constants and sums", "known_error": "In our tests of r²SCAN, 11 of 136 crystals with a measured structure had an imaginary mode, and in 7 crystals whose lowest mode was at 20i to 73i cm⁻¹, VASP's lay within 9 cm⁻¹ of it."}, "notes": ["The force constants are from frozen waves at 4 distinct wavevectors, on a superlattice that is at least 17 Å across.", "The LO–TO splitting is from Born charges and ε∞ found by perturbation theory in our DFT code with PBEsol+U, on the crystal as relaxed in PBEsol+U, with a U of 4.38 eV on Mo, so the longitudinal modes and the highest frequency are less sure than the rest.", "The zone's boundary is listed only where a wave doubles the cell.", "The dispersion's lines are in the reciprocal axes of the conventional cell, and run from Γ up to the wave that doubles the primitive cell. A point with * is interpolated, which is least sure for the lowest branches, and can make a real mode imaginary. At ζ = 0 the longitudinal modes have their shift for that direction. Only the lowest and the highest modes are listed, and … stands for the rest.", "A negative frequency is an imaginary one.", "Wavevectors q are in the reciprocal axes of the conventional cell.", "The remaining notes are on the crystal's structure and ground state.", "The gap in r²SCAN+U may be too narrow, but a U on Mo or W can also open a gap in a crystal that is really a metal.", "r²SCAN+U can choose the wrong magnetic order, or give one to a crystal that really has none.", "A U can give moments to a compound with one d electron that really has none, as it does the metal SrVO₃, and VO₂, whose ions really pair."], "caution": "Some of these results are doubtful; see the notes after them.", "structure": {"cell": {"a": 8.633, "c": 21.44}, "sites": [["Ti", "6a", 0, 0, -0.0004], ["Mo", "6a", 0, 0, 0.2201], ["P", "18b", 0.0029, 0.2859, 0.1096], ["O", "18b", 0.0205, 0.1927, 0.0527], ["O", "18b", 0.0283, 0.1961, 0.772], ["O", "18b", 0.1573, 0.468, 0.8361], ["O", "18b", 0.1657, 0.4708, 0.1157]], "relaxed_in": "r²SCAN+U (U = 1.4 eV on Ti and 2.7 eV on Mo)", "starting_structure": "a calculated one from the Materials Project"}, "values": {"has_imaginary_modes": true, "most_imaginary_frequency_cm-1": -323, "most_imaginary_at": "Γ", "highest_frequency_cm-1": 1277, "optical_frequencies_at_gamma_cm-1": [-323, -323, 35, 35, 54, 70, 70, 130, 130, 135, 151, 151, 155, 161, 173, 174, 174, 176, 176, 176, 185, 208, 219, 219, 231, 231, 245, 245, 262, 270, 275, 275, 280, 293, 293, 308, 308, 309, 326, 326, 326, 328, 354, 354, 365, 365, 377, 403, 403, 409, 417, 417, 438, 438, 444, 444, 466, 514, 514, 553, 553, 555, 560, 578, 578, 579, 599, 601, 601, 606, 606, 618, 656, 656, 668, 797, 797, 915, 919, 919, 938, 938, 986, 986, 997, 1057, 1057, 1061, 1061, 1067, 1084, 1084, 1091, 1094, 1094, 1108, 1185, 1225, 1277], "frequencies_at_zone_boundary_cm-1": {"q = (0, 1/2, 1)": [-315, -151, -103, 55, 68, 75, 79, 84, 89, 93, 101, 107, 117, 122, 126, 127, 139, 144, 166, 168, 174, 185, 201, 201, 216, 229, 238, 238, 248, 262, 266, 267, 271, 274, 274, 283, 287, 295, 304, 307, 324, 326, 327, 331, 336, 351, 365, 371, 380, 388, 391, 400, 412, 412, 429, 432, 436, 438, 442, 456, 533, 540, 552, 552, 556, 568, 573, 575, 580, 587, 592, 595, 616, 623, 637, 647, 650, 656, 798, 883, 902, 916, 917, 919, 947, 987, 991, 1013, 1058, 1060, 1063, 1066, 1087, 1088, 1093, 1094, 1095, 1099, 1186, 1190, 1255, 1265], "q = (1/2, 0, 1/2)": [-209, -209, -137, -137, 36, 36, 68, 68, 96, 96, 109, 109, 122, 122, 140, 140, 169, 169, 180, 180, 192, 192, 206, 206, 219, 219, 226, 226, 242, 242, 248, 248, 266, 266, 271, 271, 279, 279, 286, 286, 317, 317, 322, 322, 341, 341, 360, 360, 394, 394, 406, 406, 422, 422, 433, 433, 436, 436, 452, 452, 535, 535, 556, 556, 563, 563, 576, 576, 586, 586, 590, 590, 630, 630, 635, 635, 656, 656, 845, 845, 852, 852, 966, 966, 974, 974, 997, 997, 1057, 1057, 1062, 1062, 1087, 1087, 1091, 1091, 1099, 1099, 1193, 1193, 1259, 1259], "q = (0, 0, 3/2)": [-180, -180, -180, -180, 60, 60, 85, 85, 85, 85, 116, 116, 116, 116, 129, 129, 170, 170, 183, 183, 183, 183, 203, 203, 220, 220, 223, 223, 223, 223, 261, 261, 261, 261, 284, 284, 298, 298, 298, 298, 309, 309, 326, 326, 326, 326, 378, 378, 378, 378, 402, 402, 427, 427, 427, 427, 434, 434, 459, 459, 547, 547, 547, 547, 562, 562, 580, 580, 580, 580, 588, 588, 636, 636, 636, 636, 652, 652, 847, 847, 847, 847, 974, 974, 974, 974, 988, 988, 1058, 1058, 1058, 1058, 1090, 1090, 1090, 1090, 1099, 1099, 1185, 1185, 1264, 1264]}, "dispersion_cm-1": {"(ζ, 0, 0)": {"ζ = 0": [-323, -322, 0, 0, 0, 35, 36, 54, 70, 91, 130, 134, 135, 151, 151, 155, 161, 173, "…", 1108, 1185, 1210, 1225, 1277], "ζ = 3/4*": [-264, -179, -166, -51, 54, 60, 68, 71, 83, 91, 106, 115, 125, 127, 135, "…", 1102, 1184, 1190, 1257, 1267], "ζ = 3/2": [-314, -151, -103, 55, 68, 75, 79, 84, 89, 93, 101, 107, 117, 122, 126, "…", 1099, 1186, 1190, 1255, 1265]}, "(ζ, ζ, 0)": {"ζ = 0": [-323, -322, 0, 0, 0, 35, 36, 54, 70, 91, 130, 134, 135, 151, 151, 155, 161, 173, "…", 1108, 1185, 1210, 1225, 1277], "ζ = 1/3*": [-244, -214, -102, -68, 42, 53, 72, 75, 81, 86, 98, 116, 119, 123, 134, "…", 1099, 1189, 1194, 1258, 1260], "ζ = 1/2": [-314, -151, -103, 55, 68, 75, 79, 84, 89, 93, 101, 107, 117, 122, 126, "…", 1099, 1186, 1190, 1255, 1265]}, "(0, 0, ζ)": {"ζ = 0": [-323, -323, 0, 0, 0, 35, 35, 54, 70, 70, 130, 130, 135, 151, 151, 155, 162, 173, 174, 174, 176, 176, 176, 185, "…", 1108, 1170, 1185, 1251, 1277], "ζ = 3/4*": [-283, -283, -68, -68, 43, 52, 52, 60, 82, 82, 114, 114, 134, 138, 142, 142, 159, 174, 174, 180, 182, 185, 185, "…", 1106, 1175, 1187, 1255, 1273], "ζ = 3/2": [-180, -180, -180, -180, 60, 60, 85, 85, 85, 85, 116, 116, 116, 116, 129, 129, 170, 170, 183, 183, 183, 183, 203, 203, 220, 220, 223, 223, 223, 223, 261, 261, 261, 261, 284, 284, 298, 298, 298, 298, 309, 309, 326, 326, 326, 326, "…", 1058, 1058, 1058, 1058, 1090, 1090, 1090, 1090, 1099, 1099, 1185, 1185, 1264, 1264]}}, "density_of_states": {"bin_width_cm-1": 100, "percent_of_modes": [6, 13, 16, 11, 9, 12, 6, 0, 3, 6, 10, 3, 2], "percent_imaginary": 3.6}, "mean_frequency_cm-1": null, "zero_point_energy_meV_per_atom": null, "vibrational_entropy_J_per_K_mol_atoms": null, "isochoric_heat_capacity_J_per_K_mol_atoms": null}, "ground_state": {"method": "r²SCAN+U", "program": "our DFT code", "energy_above_hull_meV_per_atom": 19, "magnetic_order": "antiferromagnetic", "kind_of_order_is_decided_in_this_method": false}, "notes_on_the_results": {"notes": ["There are imaginary modes at 4 of the 4 wavevectors that were calculated. The lowest calculated mode is 323i cm⁻¹ at Γ. It has 98% of its kinetic energy on O. O moves furthest. So the crystal, as calculated, would distort at 0 K.", "The optical frequencies at Γ are without the shift of the longitudinal modes, which takes none above the highest.", "The sums over the modes don't count as values, since they need every mode to be real. With every imaginary mode, which is 3.6% of all, taken as a real one of the same size, the sums over the zone give a mean frequency of 498 cm⁻¹, a zero-point energy of 92.6 meV per atom, and at 298 K an entropy of 16.3 and a heat capacity of 16.1 J/(K·mol of atoms). The lowest gap in the spectrum runs from 471 to 514 cm⁻¹.", "The forces are those of its calculated antiferromagnetic order at 0 K.", "The remaining notes are on the crystal's structure and ground state.", "The magnetic order is undecided, since the lowest states are too close to rank with confidence.", "The gap depends on the order: in r²SCAN+U and on the same k-points, another state, with a net moment of 1.0 μB per formula unit, has a gap that is 0.32 eV narrower."]}, "run_times": {"this_property": ["Our DFT code, r²SCAN+U single point, 154 runs (spin-polarised): from 63 s (34 atoms, 4×4×4 k-mesh) to 8.0 min (68 atoms, 32 k-points) on 16 vCPUs (Intel Xeon), summing to 8.4 h.", "Our DFT code, PBEsol+U single point, 2 runs (34 atoms, 3×3×3 k-mesh, spin-polarised): 20 to 33 s each on 4 vCPUs (Intel Xeon).", "Our DFT code, PBEsol+U single point (34 atoms, 108 k-points, spin-polarised): 41 s on 16 vCPUs (Intel Xeon).", "Our DFT code, PBEsol+U search for the lowest filling of the orbitals (34 atoms, 9 k-points, spin-polarised, light settings): 2.2 min on 4 vCPUs (Intel Xeon).", "Our DFT code, PBEsol+U relaxation (34 atoms, 3×3×3 k-mesh, spin-polarised, 7 steps): 44 s on 16 vCPUs (Intel Xeon).", "Our DFT code, PBEsol+U single point with band energies, 2 runs (34 atoms, 108 k-points, spin-polarised): 45 s (bands at 3 k-points) and 1.8 min (bands at 43 k-points) on 16 vCPUs (Intel Xeon).", "Our DFT code, PBEsol+U DFPT permittivity and Born charges with their ground state (34 atoms, 4×4×4 k-mesh, further k-points of its own for the field's response, spin-polarised): 6.5 min on 16 vCPUs (Intel Xeon).", "phonopy, phonon spectrum and thermal properties from given force constants (34 atoms): 28 s on 4 vCPUs (Intel Xeon).", "phonopy, phonon density of states from given force constants (34 atoms): 9 s on 4 vCPUs (Intel Xeon).", "phonopy, phonon dispersion from given force constants (34 atoms): 3 s on 4 vCPUs (Intel Xeon).", "Together these used 137 vCPU-hours."]}}